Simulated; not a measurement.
{"property": "core-level binding energies and their shifts (XPS)", "surface": "amorphous Si₃N₄ with 4.3 NH₂ and 4.3 NH per nm²", "species": "RuCpEt(CO)2 (dicarbonyl(cyclopentadienyl)(ethyl)ruthenium), after a reaction on the surface. 1 of its C is bonded to 1 N of the surface; 1 of its O is bonded to 1 Si of the surface. It has gone into one of the slab's bonds. Within the slab 1 Si–N bond opened.", "structure_from": "r²SCAN+rVV10 in our DFT code relaxed it, after a search with a learned potential. That search was for the whole adsorbate and met this product on the way, so other products may lie lower, and the barrier to it wasn't calculated. In that functional it lies at -1.04 eV from the clean slab and the free adsorbate.", "series": ["Core levels of the products of the adsorption of compounds of Ru on amorphous Si₃N₄ with 4.3 NH₂ and 4.3 NH per nm², changing the ligands"], "slab": "The slab was cut from a glass that learned NEP potentials quenched from the melt, and that r²SCAN+rVV10 relaxed to zero stress. Its lower part is held, and the cut bonds there are capped with H. The learned PET-MAD-S 1.6 annealed both the glass and the slab's top, and r²SCAN+rVV10 then chose among several forms. Here its cell has 31 Si, 46 N, 38 H, Ru, 9 C and 2 O in all, on 1.16 nm², which makes 0.86 of the added species per nm². This is one patch of 1.2 nm² of one glass, whose sites differ from each other and from other patches'. Its top has tetrahedra that share an edge, which may be unusually reactive. The clean face is metastable, as a rearranged form of a slab of 105 atoms lies about 2.9 eV lower in r²SCAN+rVV10.", "definition": "A binding energy is the energy that takes one electron out of that atom's core shell, with the other electrons relaxed and the nuclei held, as in the main line of an X-ray photoelectron spectrum (XPS). It counts from the clean face's vacuum level, with the substrate's own lines held where they are on the clean face, as spectra are aligned in practice. A measured spectrum counts from the sample's Fermi level, and so lies several eV lower, so it's the distances between the lines here, the substrate's included, that compare with one. A shift is this line less the other, so that a positive one is a higher binding energy. Its initial-state part is the change in the depth of the shell's Kohn–Sham level without a hole, and its final-state part is the rest, which is negative where the hole is better screened. Satellites, multiplets and vibrations are left out.", "method": "Plane-wave PAW DFT in VASP 6.6.1, in r²SCAN, HSE06 and PBEsol, all on that one structure, with a cutoff of 450 eV, real-space projectors, Gaussian smearing of 0.05 eV, the Γ point, and the Coulomb kernel cut off across the vacuum. The PAW files are Si_GW, N_GW, H, Ru, C and O. Each energy is the difference of two self-consistent total energies, with and without the hole (ΔSCF). The hole is spherical and has no spin, and the rest of the core is frozen. The runs have no spin. The electron leaves the slab. Our own classical correction turns the thin slab, with a hole in every cell, into a thick solid with one hole. It treats the hole as a charge in a layered dielectric (after Komsa and Pasquarello, Phys. Rev. Lett. 110, 095505, 2013), whose permittivity is the slab's own answer to a field in r²SCAN. With a hole the bands' fillings are held, with few or no empty bands, so VASP's warnings of too few bands and of their order are expected. The energy is minimised until a step gains under 3 meV, or for at most 16 steps (twice, if those still gain over 30), in PBEsol from the ground state's orbitals, and then in each other functional from the last one's. That aims at the state which grows out of the ground state, though where the hole pulls an empty level down, electrons can drift into it. Charges are Bader's, from critic2, and count the hole's own. They're only a rough guide to a shift, since a hole makes its atom's basin swell, and the border between two atoms of one element moves easily. So a species' gain of Bader electrons overstates what the hole draws from the slab, most of all where its atom is bonded to the surface. A bond here is a distance within about 0.4 Å of the sum of two covalent radii.", "scale": "The calculation gives only differences, so each functional is made to match one measured line of each element, which no shift depends on: Ru 3d5/2 at 280 eV from the Fermi level in ruthenium (as given by the X-Ray Data Booklet), with HSE06 made to match r²SCAN on RuCp2 gas instead; O 1s at 539.9 eV in H2O gas (as given by Ozaki et al., 2016); C 1s at 290.84 eV in CH4 gas (as given by Wang and Chong, 2025); Si 2p3/2 at 107.1 eV in SiH4 gas (our estimate from the 107.3 eV that Ozaki et al., 2016 give for Si 2p, which we take for the doublet's centre); N 1s at 405.52 eV in NH3 gas (as given by Jana and Herbert, 2023). ", "known_errors": "Our lab check was on OH, water and small molecules on oxides, half of them on TiO₂. r²SCAN missed 14 measured shifts between two lines of one element in one sample by 0.30 eV on average, or 11% of their mean size (HSE06 by 0.31 eV and PBEsol by 0.29 eV), and by 1.1 at most, and had the right sign in 14 of the 14 of 0.2 eV or more. It missed 4 distances between lines of unlike elements by 0.34 eV on average, or 0.16% (HSE06 by 0.26 eV and PBEsol by 0.53 eV), and by 0.5 at most. That met our own marks. It had no case like this one, with such a species on this sort of substrate, so these values' errors may be larger. A transition metal's own line in a compound is less sure: r²SCAN missed 6 measured shifts of Ti, Cr, Fe and Co between gases by 0.45 eV on average, or 18% (HSE06 by 0.30 eV). The scale of Ru is set in a metallic crystal, and carries over to other materials less well. On such scales r²SCAN's binding energies of gases were off from measurements by -0.1 to +0.1 eV for Sn, -1.2 to -0.3 eV for Ti, -1.1 to -0.3 eV for Cr, +0.3 to +0.4 eV for Fe and +0.2 to +0.9 eV for Co (at most 0.3%), and no other element was tested. A distance between such a line and another element's has that error too, and shifts between like compounds should be surer. On the molecules by which we chose the PAW files, r²SCAN's shifts differed on average from those of all-electron PySCF, whose whole core relaxes, by 0.34 eV for Ru (5%; 3 molecules; 0.07 eV in the final-state part alone), 0.03 eV for O (2%; 8 molecules; 0.05 eV in the final-state part alone), 0.05 eV for C (1%; 10 molecules; 0.03 eV in the final-state part alone), 0.18 eV for Si (7%; 6 molecules; 0.11 eV in the final-state part alone) and 0.04 eV for N (1%; 8 molecules; 0.02 eV in the final-state part alone). In tests on a few insulators and semiconductors, a line moved by 0.03 eV on average and 0.16 at most with the holes twice as far apart, at the same coverage (21 holes, in PBEsol); by 0.03 eV on average and 0.10 at most with a thicker slab (9 holes, in PBEsol); by 0.01 eV on average and 0.08 at most with a finer k-mesh (15 holes, in PBEsol); by 0.03 eV on average and 0.13 at most with a cutoff of 600 eV and exact projectors (9 holes, in r²SCAN). Between our thin slabs of one compound, the distance of the substrate's own lines from each other varies by up to about 0.4 eV (0.7 in SrTiO₃). No shift of a surface species from a free molecule was checked against measurements, and such a one also has the error of the face's vacuum level. The lines are for this coverage, and include the field of the species in the other cells. In three PBEsol tests outside metals, a quarter of the coverage moved a line by 0.14 to 0.37 eV, or 14 to 27% of the species' change to the vacuum level. A line also depends on its structure: bonds 0.02 Å shorter moved one molecule's Hf 4f by 0.22 eV.", "substrate": {"about": "Its own lines are of a hole on one atom near the clean slab's middle, which is only 5 Å under its outermost atoms, moved by their initial-state shifts to the mean of that element's atoms there.", "binding_energy_eV": {"Si 2p3/2": {"r²SCAN": 105.23, "HSE06": 105.27, "PBEsol": 105.11}, "N 1s": {"r²SCAN": 401.02, "HSE06": 401.07, "PBEsol": 401.17}}, "standard_deviation_of_those_atoms'_levels_in_r²SCAN_eV": {"Si": 0.29, "N": 0.36}, "electronic_permittivity_in_the_slab's_middle_in_r²SCAN": 4.1, "change_of_the_vacuum_level_from_the_clean_face's_in_r²SCAN_eV": 0.73}, "lines": [{"line": "Ru 3d5/2", "atom": "Ru1", "which_is": "Ru in C9H10O2Ru, bonded to 8 C", "atoms_like_it_with_itself": 1, "bond_lengths_ang": {"C": "1.81 to 2.33"}, "height_over_the_clean_face's_outermost_heavy_atom_ang": 1.9, "binding_energy_eV": {"r²SCAN": 284.54, "HSE06": 284.46, "PBEsol": 284.36}, "shifts": [{"from": "free RuCpEt(CO)2's Ru bonded to 8 C", "eV": {"r²SCAN": -2.74, "HSE06": -2.73, "PBEsol": -2.73}, "initial-state_part_in_r²SCAN_eV": -1.73, "final-state_part_in_r²SCAN_eV": -1.01}], "in_r²SCAN": {"bader_charge_without_and_with_the_hole_e": [0.72, 0.39], "species'_gain_of_bader_electrons_with_the_hole": 0.2, "correction_for_the_hole's_images_already_included_eV": 2.89}}, {"line": "O 1s", "atom": "O2", "which_is": "O in C9H10O2Ru, bonded to C, and to Si of the surface", "atoms_like_it_with_itself": 1, "bond_lengths_ang": {"C": [1.33], "surface Si": [1.69]}, "height_over_the_clean_face's_outermost_heavy_atom_ang": -0.7, "binding_energy_eV": {"r²SCAN": 536.0, "HSE06": 535.98, "PBEsol": 536.04}, "shifts": [{"from": "free RuCpEt(CO)2's O bonded to C", "eV": {"r²SCAN": -2.79, "HSE06": -2.88, "PBEsol": -2.77}, "initial-state_part_in_r²SCAN_eV": -1.78, "final-state_part_in_r²SCAN_eV": -1.01}], "in_r²SCAN": {"bader_charge_without_and_with_the_hole_e": [-1.42, -0.84], "species'_gain_of_bader_electrons_with_the_hole": 0.24, "correction_for_the_hole's_images_already_included_eV": 2.68}}, {"line": "C 1s", "atom": "C3", "which_is": "C in C9H10O2Ru, bonded to O and Ru, and to N of the surface", "atoms_like_it_with_itself": 1, "bond_lengths_ang": {"O": [1.33], "Ru": [1.95], "surface N": [1.35]}, "height_over_the_clean_face's_outermost_heavy_atom_ang": 0.2, "binding_energy_eV": {"r²SCAN": 290.41, "HSE06": 290.71, "PBEsol": 290.43}, "shifts": [{"from": "free RuCpEt(CO)2's C bonded to O and Ru", "eV": {"r²SCAN": -2.27, "HSE06": -2.41, "PBEsol": -2.25}, "initial-state_part_in_r²SCAN_eV": -0.73, "final-state_part_in_r²SCAN_eV": -1.54}], "in_r²SCAN": {"bader_charge_without_and_with_the_hole_e": [1.1, 0.14], "species'_gain_of_bader_electrons_with_the_hole": 0.83, "correction_for_the_hole's_images_already_included_eV": 2.82}}, {"line": "O 1s", "atom": "O4", "which_is": "O in C9H10O2Ru, bonded to C", "atoms_like_it_with_itself": 1, "bond_lengths_ang": {"C": [1.17]}, "height_over_the_clean_face's_outermost_heavy_atom_ang": 1.0, "binding_energy_eV": {"r²SCAN": 536.28, "HSE06": 536.31, "PBEsol": 536.31}, "shifts": [{"from": "free RuCpEt(CO)2's O bonded to C", "eV": {"r²SCAN": -2.51, "HSE06": -2.55, "PBEsol": -2.5}, "initial-state_part_in_r²SCAN_eV": -1.46, "final-state_part_in_r²SCAN_eV": -1.05}], "in_r²SCAN": {"bader_charge_without_and_with_the_hole_e": [-1.21, -0.73], "species'_gain_of_bader_electrons_with_the_hole": 0.15, "correction_for_the_hole's_images_already_included_eV": 2.88}}, {"line": "C 1s", "atom": "C5", "which_is": "C in C9H10O2Ru, bonded to O and Ru", "atoms_like_it_with_itself": 1, "bond_lengths_ang": {"O": [1.17], "Ru": [1.81]}, "height_over_the_clean_face's_outermost_heavy_atom_ang": 1.4, "binding_energy_eV": {"r²SCAN": 290.05, "HSE06": 290.46, "PBEsol": 290.05}, "shifts": [{"from": "free RuCpEt(CO)2's C bonded to O and Ru", "eV": {"r²SCAN": -2.64, "HSE06": -2.66, "PBEsol": -2.63}, "initial-state_part_in_r²SCAN_eV": -1.53, "final-state_part_in_r²SCAN_eV": -1.11}], "in_r²SCAN": {"bader_charge_without_and_with_the_hole_e": [0.9, 0.29], "species'_gain_of_bader_electrons_with_the_hole": 0.17, "correction_for_the_hole's_images_already_included_eV": 2.9}}, {"line": "C 1s", "atom": "C6", "which_is": "C in C9H10O2Ru, bonded to H, 2 C and Ru", "atoms_like_it_with_itself": 5, "bond_lengths_ang": {"H": [1.08], "C": [1.42, 1.43], "Ru": [2.29]}, "height_over_the_clean_face's_outermost_heavy_atom_ang": 2.3, "binding_energy_eV": {"r²SCAN": 288.54, "HSE06": 288.61, "PBEsol": 288.65}, "shifts": [{"from": "free RuCpEt(CO)2's C bonded to H, 2 C and Ru", "eV": {"r²SCAN": -2.21, "HSE06": -2.21, "PBEsol": -2.21}, "initial-state_part_in_r²SCAN_eV": -1.3, "final-state_part_in_r²SCAN_eV": -0.91}], "in_r²SCAN": {"bader_charge_without_and_with_the_hole_e": [-0.22, -1.25], "species'_gain_of_bader_electrons_with_the_hole": 0.13, "range_of_the_like_atoms'_initial-state_shifts_from_this_one_eV": [-0.15, 0.04], "correction_for_the_hole's_images_already_included_eV": 2.95}}, {"line": "C 1s", "atom": "C7", "which_is": "C in C9H10O2Ru, bonded to 2 H, C and Ru", "atoms_like_it_with_itself": 1, "bond_lengths_ang": {"H": [1.09, 1.09], "C": [1.52], "Ru": [2.14]}, "height_over_the_clean_face's_outermost_heavy_atom_ang": 2.4, "binding_energy_eV": {"r²SCAN": 287.35, "HSE06": 287.33, "PBEsol": 287.53}, "shifts": [{"from": "free RuCpEt(CO)2's C bonded to 2 H, C and Ru", "eV": {"r²SCAN": -2.08, "HSE06": -2.1, "PBEsol": -2.07}, "initial-state_part_in_r²SCAN_eV": -1.23, "final-state_part_in_r²SCAN_eV": -0.85}], "in_r²SCAN": {"bader_charge_without_and_with_the_hole_e": [-0.06, -1.03], "species'_gain_of_bader_electrons_with_the_hole": 0.14, "correction_for_the_hole's_images_already_included_eV": 2.97}}, {"line": "C 1s", "atom": "C8", "which_is": "C in C9H10O2Ru, bonded to 3 H and C", "atoms_like_it_with_itself": 1, "bond_lengths_ang": {"H": [1.09, 1.09, 1.1], "C": [1.52]}, "height_over_the_clean_face's_outermost_heavy_atom_ang": 2.3, "binding_energy_eV": {"r²SCAN": 288.29, "HSE06": 288.25, "PBEsol": 288.32}, "shifts": [{"from": "free RuCpEt(CO)2's C bonded to 3 H and C", "eV": {"r²SCAN": -1.84, "HSE06": -1.85, "PBEsol": -1.85}, "initial-state_part_in_r²SCAN_eV": -0.93, "final-state_part_in_r²SCAN_eV": -0.91}], "in_r²SCAN": {"bader_charge_without_and_with_the_hole_e": [0.05, -1.08], "species'_gain_of_bader_electrons_with_the_hole": 0.1, "correction_for_the_hole's_images_already_included_eV": 2.97}}, {"line": "Si 2p3/2", "atom": "Si9", "which_is": "surface Si bonded to 3 N, and to O of the species", "atoms_like_it_with_itself": 1, "bond_lengths_ang": {"N": [1.68, 1.7, 1.71], "species O": [1.69]}, "height_over_the_clean_face's_outermost_heavy_atom_ang": -2.3, "binding_energy_eV": {"r²SCAN": 105.32, "HSE06": 105.37, "PBEsol": 105.18}, "shifts": [{"from": "the substrate's own line", "eV": {"r²SCAN": 0.08, "HSE06": 0.1, "PBEsol": 0.07}, "initial-state_part_in_r²SCAN_eV": 0.02, "final-state_part_in_r²SCAN_eV": 0.06}], "in_r²SCAN": {"bader_charge_without_and_with_the_hole_e": [3.1, 3.13], "correction_for_the_hole's_images_already_included_eV": 2.51}}, {"line": "N 1s", "atom": "N10", "which_is": "surface N bonded to H and Si, and to C of the species", "atoms_like_it_with_itself": 1, "bond_lengths_ang": {"H": [1.01], "Si": [1.77], "species C": [1.35]}, "height_over_the_clean_face's_outermost_heavy_atom_ang": -0.3, "binding_energy_eV": {"r²SCAN": 402.58, "HSE06": 402.61, "PBEsol": 402.61}, "shifts": [{"from": "the substrate's own line", "eV": {"r²SCAN": 1.56, "HSE06": 1.54, "PBEsol": 1.45}, "initial-state_part_in_r²SCAN_eV": 1.39, "final-state_part_in_r²SCAN_eV": 0.17}], "in_r²SCAN": {"bader_charge_without_and_with_the_hole_e": [-1.59, -1.42], "correction_for_the_hole's_images_already_included_eV": 2.73}}], "agreement_of_the_functionals": {"shifts_whose_sign_they_agree_on": 9, "shifts_whose_sign_they_disagree_on": 0, "other_shifts_within_0.1_eV_of_zero_in_one_or_more": 1, "their_mean_span": "0.06 eV, or 3% of the shifts' mean size"}, "clean_face's_top_atoms'_binding_energies_in_r²SCAN_eV": ["N bonded to 2 H and Si, 1.0 Å deep: 402.50", "Si bonded to 4 N, 2.6 Å deep: 105.38", "N bonded to H and 2 Si, 2.2 Å deep: 401.38", "N bonded to 3 Si, 3.2 Å deep: 400.43", "N bonded to 3 Si, 3.0 Å deep: 401.13"], "structure": {"about": "In Å, with z along the outward normal. The atoms with lines are numbered, and the rest of the species and the slab's nearest atoms follow.", "cell_ang": [[10.728, 0.0, 0.0], [0.593, 10.854, 0.0], [0.0, 0.0, 24.0]], "atoms": ["Ru1 0.00 0.00 0.00", "O2 -0.85 0.91 -2.62", "C3 0.17 0.82 -1.77", "O4 -2.37 -1.55 -0.93", "C5 -1.43 -0.95 -0.57", "C6 2.16 -0.70 0.32", "C7 -1.37 1.59 0.42", "C8 -0.76 2.98 0.32", "Si9 -0.84 1.17 -4.29", "N10 1.30 1.38 -2.25", "C 2.02 0.57 0.97", "C 1.29 -1.62 0.98", "C 0.63 -0.93 2.04", "C 1.08 0.41 2.02", "H 2.57 1.47 0.74", "H 2.80 -0.93 -0.52", "H 1.17 -2.66 0.72", "H -0.08 -1.35 2.73", "H 0.74 1.20 2.68", "H -1.46 3.76 0.63", "H -0.46 3.19 -0.71", "H 0.14 3.08 0.94", "H -2.24 1.54 -0.24", "H -1.74 1.41 1.44", "H 2.07 1.34 -1.60", "N -2.47 1.51 -4.51", "N 0.28 2.37 -4.75", "N -0.20 -0.25 -5.00", "Si 1.70 2.03 -3.85", "H -0.11 5.20 -1.66", "H -3.71 0.27 -1.96", "H 0.63 -1.54 -2.48", "H 1.43 4.81 -1.20", "H -2.69 -1.93 -3.51", "H -1.58 -3.61 -2.36", "N 0.87 5.27 -1.91", "N 2.44 3.56 -3.47", "N 2.48 0.69 -4.69", "H 0.98 -3.10 -2.03", "Si -3.48 0.16 -4.25", "Si -2.90 3.01 -5.29", "Si 1.38 -0.24 -5.67", "Si -1.28 -1.58 -5.33", "N -1.60 3.12 -6.44", "N -2.62 -1.30 -4.31", "Si -0.18 3.77 -5.78", "N -2.29 -4.12 -2.87", "N 1.02 -2.42 -2.78"]}, "run_times": ["the ground state of a slab in VASP, in PBEsol and then r²SCAN and then HSE06, with its answer to a field (127 atoms): 1,219 s on 16 vCPUs (AMD EPYC).", "a core hole of a slab in VASP, in PBEsol and then r²SCAN and then HSE06, 10 runs (127 atoms): 402 to 661 s each on 16 vCPUs (AMD EPYC, Intel Xeon)."]}